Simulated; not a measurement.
{"formula": "TiVCu4In2", "space_group": "P4/mmm", "property": "plasma frequency and Fermi velocity", "method": {"name": "r²SCAN", "program": "The DFT code and BoltzTraP2 26.3.1", "known_error": "In our tests on 28 metals, its plasma frequencies missed the measured ones by 13% in the median and were mostly too high, most of all in the magnets Fe and FeSn, at 1.7 and 2.6 times the measured."}, "notes": ["BoltzTraP2 interpolated the bands from 1024 irreducible k-points. The sums over the Fermi surface are at 300 K, without spin–orbit coupling, averaged over magnetic domains. The plasma frequency is Drude's, unscreened. All electrons are taken to have one mean free path λ, which isn't calculated. Correlations that make electrons heavier are left out.", "These are the figures of the magnetic order that is given, and can change much with that order.", "The remaining notes are on the crystal's structure and ground state.", "r²SCAN can give a metal moments that are too large, or that the real one lacks, and can choose the wrong order."], "caution": "The crystal's structure or ground state is in some doubt; see the notes after the results.", "structure": {"cell": {"a": 4.393, "c": 6.159}, "sites": [["Ti", "1a", 0, 0, 0], ["V", "1d", 0.5, 0.5, 0.5], ["Cu", "4i", 0, 0.5, 0.2445], ["In", "1b", 0, 0, 0.5], ["In", "1c", 0.5, 0.5, 0]], "relaxed_in": "r²SCAN", "starting_structure": "a calculated one from the Open Quantum Materials Database"}, "values": {"plasma_frequency_eV": 1.61, "rms_fermi_velocity_1e5_m_per_s": 1.75, "resistivity_times_mean_free_path_1e-16_ohm_m2": 37.6, "lowest_plasma_frequency_eV": 1.55, "highest_plasma_frequency_eV": 1.72, "resistivity_times_mean_free_path_along_best_axis_1e-16_ohm_m2": 36.5, "resistivity_times_mean_free_path_along_worst_axis_1e-16_ohm_m2": 38.1}, "ground_state": {"method": "r²SCAN", "program": "dft", "energy_above_hull_meV_per_atom": 55, "magnetic_order": "antiferromagnetic"}, "notes_on_the_results": {"notes": ["The plasma frequency is 1.55 eV in the ab plane and 1.72 along c, with a root mean square of 1.61. On their own k-mesh, these sums have 0.48 states per eV and atom at the Fermi level.", "The resistivity times λ is 38.1 × 10⁻¹⁶ Ω m² in the ab plane and 36.5 along c, with a harmonic mean of 37.6.", "The remaining notes are on the crystal's structure and ground state.", "In its magnetic order, a distortion strains the crystal by up to 0.2%, which is averaged out in the structure that is given."]}, "run_times": {"this_property": ["r²SCAN single point with band energies, 10 runs (16 atoms, 384 k-points, spin-polarised): from 33 s (bands at 65 k-points) to 2.1 min (bands at 341 k-points) on 16 vCPUs, summing to 9.8 min.", "BoltzTraP2, band interpolation and Boltzmann transport, 4 runs (16 atoms, 14 bands): from 4 s (65 irreducible k-points) to 8 s (1,024 irreducible k-points) on 4 vCPUs (Intel Xeon), summing to 20 s.", "Together these used 2.6 vCPU-hours."]}}